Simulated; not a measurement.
{"formula": "La2Pd4Pt2Si", "space_group": "I4/mmm", "property": "orbital make-up of the electronic states", "method": {"name": "r²SCAN, with Löwdin's projections of the states", "program": "our DFT code", "known_error": "In our tests on 61 crystals, our DFT code and VASP agreed within 0.05 eV on a centre and 1 point on a share nine times in ten, but another choice of orbitals often changes a share by 10 to 60% of itself, and typically moves a centre by 0.1 eV, or by 0.3 for an early metal's d and 0.7 for a metal's p."}, "notes": ["Our DFT code projects the states on free atoms' orbitals, made orthogonal by Löwdin's method, and our own script averages over energy, so counts and shares are approximate.", "A shell's centre is the mean energy of the middle 80% of its filled states, over all its element's atoms, and its marks are the means around their 10% and 90% points. Its count includes its share of the bonds, so a formally empty shell has one too.", "Energies are from the Fermi level, and states are counted down to −12 eV, or −17 for La 5d and Si 3p. A shell may have gaps between its marks, so its centre is a mean and needn't be a level. Weight in a distant band can pull a mark far out, and the centre too.", "Densities of states are of both spins, and are converged to about 5%, except beside narrow peaks and in dips. Those at the Fermi level are averaged over about 0.1 eV, so beside a steep edge they take in its tail.", "The rest of the states lies in shells that aren't named, such as most elements' outer s, or in no orbital, as between the atoms. Most metals' empty p shells aren't projected on, so their neighbours' counts and shares take in part of that weight.", "The d shell of La is wide enough to take in part of the neighbours' states, so its weight in the filled states and at the Fermi level can be too high.", "The f shell of La is empty in the free atom, so its count is mixed in from other states, and its weight in the filled states and at the Fermi level depends much on the projection.", "These states are calculated without spin–orbit coupling, which would split Pt 5d."], "structure": {"cell": {"a": 6.218, "c": 8.792}, "sites": [["La", "4d", 0, 0.5, 0.25], ["Pd", "8h", 0.2736, 0.2736, 0], ["Pt", "4e", 0, 0, 0.2669], ["Si", "2a", 0, 0, 0]], "relaxed_in": "r²SCAN", "starting_structure": "a calculated one from the Alexandria database"}, "values": {"filled_shells": {"La 5d": {"electrons_per_atom": 2.0, "centre_eV": -3.5, "lower_mark_eV": -5.5, "upper_mark_eV": -1.1}, "La 4f": {"electrons_per_atom": 0.2, "centre_eV": -2.89, "lower_mark_eV": -4.6, "upper_mark_eV": -0.6}, "Pd 4d": {"electrons_per_atom": 9.3, "centre_eV": -3.34, "lower_mark_eV": -4.9, "upper_mark_eV": -1.9}, "Pt 5d": {"electrons_per_atom": 9.0, "centre_eV": -3.55, "lower_mark_eV": -5.1, "upper_mark_eV": -1.9}, "Si 3p": {"electrons_per_atom": 2.9, "centre_eV": -4.07, "lower_mark_eV": -6.3, "upper_mark_eV": -0.5}}, "states_at_the_fermi_level_per_eV_per_atom": 0.37, "mean_states_per_eV_per_atom_in_ranges_from_the_fermi_level": {"−1.5 to 0 eV": 0.32, "−0.3 to 0 eV": 0.54, "0 to 0.3 eV": 0.25, "0 to 1.5 eV": 0.53}, "shares_at_the_fermi_level_percent": {"Pd 4d": 26, "Pt 5d": 16, "Si 3p": 16, "La 5d": 15, "La 4f": 3, "the rest": 24}, "states_at_the_fermi_level_per_eV_per_atom_of_its_element": {"La 5d": 0.24, "La 4f": 0.048, "Pd 4d": 0.22, "Pt 5d": 0.27, "Si 3p": 0.55}}, "ground_state": {"method": "r²SCAN", "program": "our DFT code", "energy_above_hull_meV_per_atom": 35, "magnetic_order": "none"}, "notes_on_the_results": {"notes": ["Within 1.5 eV of the Fermi level the density of states, per eV and atom and averaged over about 0.1 eV, is highest (0.96) at the lower end of that range. Within 1.5 eV of the Fermi level it is lowest (0.15) at −0.70 eV."]}, "run_times": {"this_property": ["Our DFT code, r²SCAN single point with density of states (9 atoms, 8×8×8 k-mesh, 15×15×15 k-mesh for the density of states): 17 s on 16 vCPUs (AMD EPYC)."]}}